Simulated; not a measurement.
{"formula": "Ra2MgB6O12", "space_group": "R-3", "property": "spin–orbit splittings at the band edges", "method": {"name": "r²SCAN with spin–orbit coupling", "program": "dft", "known_error": "In our tests on 11 semiconductors with no atom heavier than tellurium, r²SCAN's split-off energies were typically 5% under the measured ones (in Carrier and Wei, arXiv:cond-mat/0403409), while its gaps are usually too narrow, and its spin splittings have had only one test against measurement (Sakano et al., arXiv:1205.3005)."}, "notes": ["The bands, and so the gap, were made self-consistent with spin–orbit coupling, with no atom moved.", "The crystal has an inversion, which with time reversal keeps every level twofold, so no band's spins are split.", "Coordinates of k are in the reciprocal axes of the conventional cell.", "The remaining notes are on the crystal's structure and ground state.", "Nearly all the compounds of Ra from which the hull is built are copies of like elements' compounds, so a missing competing phase is likelier than usual.", "The gap in r²SCAN is typically 20 to 30% too narrow, by our tests."], "structure": {"cell": {"a": 7.181, "c": 16.823}, "sites": [["Ra", "6c", 0, 0, 0.2135], ["Mg", "3a", 0, 0, 0], ["B", "18f", 0.0596, 0.2229, 0.5891], ["O", "18f", 0.015, 0.7741, 0.078], ["O", "18f", 0.0562, 0.2131, 0.4108]], "relaxed_in": "r²SCAN", "starting_structure": "a guess, made by putting other elements into another crystal's structure, with its cell estimated from like compounds, by learned potentials and a fit to DFT's volumes"}, "values": {"r²SCAN_gap_without_the_coupling_eV": 5.76, "r²SCAN_gap_with_the_coupling_eV": 5.74, "valence_top_at": "near k = (0.62, −0.35, 0.82)", "conduction_bottom_at": "Γ", "valence_spin_splitting_meV": 0, "valence_spin_splitting_coefficient_α_eV_Å": 0, "conduction_spin_splitting_meV": 0, "conduction_spin_splitting_coefficient_α_eV_Å": 0}, "ground_state": {"method": "r²SCAN", "program": "dft", "energy_above_hull_meV_per_atom": 0, "magnetic_order": "none"}, "notes_on_the_results": {"notes": ["Without the coupling, neither edge is a threefold level that lies clear of the other bands, so no split-off energy is given."]}, "run_times": {"this_property": ["r²SCAN+SOC single point with band energies (21 atoms, 50 k-points, with a search for the band edges over many further k-points): 6.3 min on 16 vCPUs (Intel Xeon)."]}}